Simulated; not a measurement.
{"fragment": "CH3C(CH3)OH", "formula": "C3H7O", "face": "Ru(0001)", "about": "Part of a network of reactions for the thermal atomic layer deposition of Ru on itself. The slab was cut from the crystal at rev-vdW-DF2's lattice (a = 2.711, c = 4.276 Å), and is 6.4 Å thick, with its lowest 50% of atoms held. In rev-vdW-DF2's tests of this slab with Cl, CO and an adatom, a finer k-mesh than the energies' moved an energy of adsorption by up to 0.01 eV (0.5%), a wider cell (where the site was the same) by 0.01 eV (0.6%), and more held layers by 0.07 eV (3.3%), where the percentages are of those energies' mean size.", "method": "Plane-wave PAW DFT. rev-vdW-DF2 made the structures and vibrations, from starts that learned potentials proposed, and r²SCAN+rVV10, optB88-vdW and RPBE are single points on those structures. optB88-vdW is close kin to rev-vdW-DF2, so their agreement shows little, and RPBE has no dispersion, so it binds large fragments too weakly. A star marks what is adsorbed. Each fragment is alone in its cell on a clean face, where a film that grows is crowded and rough. Energies are electronic, with no zero-point energy unless they say so. The slab is Ru64, with its lowest 32 atoms held, in a cell of 1.02 nm² by 22.5 Å, with a dipole correction. Its k-mesh is 2×2 shifted for structures and 3×3 shifted for energies, which are extrapolated from a Gaussian smearing of 0.2 eV. Each energy had a search for lower electronic states. rev-vdW-DF2's also tested for a magnet, and the other methods have spin only where it found one. Free molecules and solids were relaxed in rev-vdW-DF2 too, in cells and meshes of their own, and each method has one cutoff for them and the slab. Atoms count as bonded within 1.22 times the sum of their covalent radii plus 0.1 Å, and hollows of different stacking aren't told apart. Wavenumbers are with the slab held still, so by the reduced mass the stretch of a bond to one of its atoms is too low, by up to about half where that atom is much the lighter.", "search": "The learned potential PET-MAD relaxed 112 starts, which were made by docking it at random sites. It then tried 64 changes to the lowest. Another learned potential relaxed 144 more starts. DFT relaxed 3 of the proposed structures.", "known_errors": ["Against 9 binding energies of H, O and small molecules on Ru, Rh and Ir, derived from measurements, the mean absolute error was 0.33 eV (29% of the mean size) in rev-vdW-DF2, 0.49 (43%) in r²SCAN+rVV10, 0.33 (29%) in optB88-vdW and 0.29 (25%) in RPBE. In rev-vdW-DF2, all of them were too strong. RPBE's error is mostly that of NH₃ and two alkanes, which it binds too weakly or not at all. In rev-vdW-DF2, 7 differences between them of over 0.2 eV (0.61 on average) were 25% off, and 100% had the right sign. So rev-vdW-DF2 missed our pass mark (0.2 eV and 25%, with differences under 50% off and 85% right in sign). Trends between faces are barely tested. No measured case had a halogen, a precursor or a large ligand, or was on Mo or a compound.", "A random 75 early fragments were searched again, about three times as hard and from another seed. In rev-vdW-DF2 that found a state over 0.1 eV lower (3% of a mean formation energy) in 6 of them, by at most 0.8 eV. The larger ones among them had had about 50 to 65 starts on PET-MAD, where later ones have 112."], "formation_energy_eV": {"reaction": "3 CH4(g) + H2O(g) → CH3C(CH3)OH* + 3.5 H2(g)", "rev-vdW-DF2": 1.7, "r²SCAN+rVV10": 1.76, "optB88-vdW": 1.68, "RPBE": 3.37, "range": "1.69 eV, 79% of their mean size (0.08 eV without RPBE)", "signs": "agree"}, "in_rev-vdW-DF2": {"bonded": "C to 1 Ru; O to 1 Ru", "bonds_to_the_slab_Å": {"C5–Ru(s)": [2.17], "O10–Ru(s)": [2.21]}, "own_bonds_Å": {"C1–C5": 1.52, "C5–C6": 1.52, "C5–O10": 1.5}, "bader_charge_e": -0.2, "bader_charges_e": {"C1": 0.01, "C5": 0.21, "C6": 0.01, "O10": -1.01}, "work_function_eV": {"clean": 5.3, "with_it": 4.54}, "d_band_centre_of_the_bonded_atoms_when_clean_eV": -1.46, "largest_move_of_a_slab_atom_Å": 0.09, "wavenumbers_cm-1": "74 104 113 214 225 261 301 332 396 415 529 549 694 871 901 957 1038 1050 1104 1237 1312 1344 1366 1414 1422 1444 2631 2880 2890 2956 2999 3009 3492", "poses_and_their_eV_above_it_on_the_structures_mesh": [["C to 1 Ru; O to 1 Ru", 0.0], ["C to 1 Ru; O to 1 Ru", 0.02]], "structure_Å": "C1 0.00 0.00 3.08; H2 0.85 0.62 2.76; H3 -0.29 0.29 4.11; H4 0.35 -1.04 3.11; C5 -1.18 0.13 2.14; C6 -2.38 -0.64 2.67; H7 -3.33 -0.46 2.09; H8 -2.19 -1.72 2.68; H9 -2.64 -0.30 3.69; O10 -1.66 1.55 2.16; H11 -0.88 2.13 2.34; Ru(s) -0.71 -0.34 0.08; Ru(s) -2.03 1.98 0.02"}, "run_times": ["a search for a fragment's poses with the learned potential PET-MAD (75 atoms): 459 s on 16 vCPUs (AMD EPYC).", "relaxations with a learned potential, and not DFT (75 atoms): 9 s on one shared H100.", "rev-vdW-DF2 relaxation of a slab, 4 runs (64 to 75 atoms): 29 to 219 s each on 16 vCPUs (AMD EPYC).", "rev-vdW-DF2 single point on a slab, with a search for lower electronic states, 3 runs (64 to 75 atoms): 16 to 489 s each on 16 vCPUs (AMD EPYC).", "r²SCAN+rVV10 single point on a slab, with a search for lower electronic states, 2 runs (64 to 75 atoms): 130 to 164 s each on 16 vCPUs (AMD EPYC).", "optB88-vdW single point on a slab, with a search for lower electronic states, 2 runs (64 to 75 atoms): 32 to 63 s each on 16 vCPUs (AMD EPYC).", "RPBE single point on a slab, with a search for lower electronic states, 2 runs (64 to 75 atoms): 24 to 54 s each on 16 vCPUs (AMD EPYC).", "rev-vdW-DF2 force constants of an adsorbate by finite differences in the DFT code, 2 runs (75 atoms): 611 to 666 s each on 16 vCPUs (AMD EPYC)."]}